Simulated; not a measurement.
{"formula": "RbCr3O8", "space_group": "C2/m", "property": "Raman spectrum", "method": {"name": "harmonic modes at Γ, from force constants by displacements in r²SCAN+U, and Raman tensors by perturbation theory in PBEsol, with Placzek's formula for a powder's areas at 532 nm and 300 K, off resonance", "program": "The DFT code, with our own scripts for the modes, their symmetries and their areas", "known_error": "In our tests on 11 magnets with a gap, ten of them with a U, half of 62 measured Raman lines were met within 1.2%, and nine in ten within 3.8%."}, "notes": ["Strongest means of largest area. Widths aren't calculated, and a narrow line may stand taller.", "At third order the DFT code takes a magnet only in a GGA without a U, whose gap is usually far too narrow, and the response may then be several times too large. So the lines' areas, the permittivity and any longitudinal frequency are unsettled, and nothing that rests on them counts as a value.", "Only a few kinds of bond are examined in naming a mode's motion, so it may also stretch others.", "The magnetic order has less symmetry than the atoms, and the modes are averaged over its domains, so any splitting that it causes is left out.", "Scattering by magnons is left out.", "The remaining notes are on the crystal's structure and ground state.", "In our tests on oxides, the gap in r²SCAN with a U missed measured ones by 0.5 eV on average, and was about as often too wide as too narrow.", "r²SCAN+U can choose the wrong magnetic order, or give one to a crystal that really has none."], "caution": "Some of these results are doubtful; see the notes after them.", "structure": {"cell": {"a": 8.614, "b": 5.451, "c": 8.017, "beta": 95.83}, "sites": [["Rb", "2a", 0, 0, 0], ["Cr", "2c", 0, 0, 0.5], ["Cr", "4i", 0.3754, 0, 0.6953], ["O", "4i", 0.2248, 0, 0.5534], ["O", "4i", 0.323, 0, 0.8809], ["O", "8j", 0.0176, 0.2496, 0.3273]], "relaxed_in": "r²SCAN+U (U = 1 eV on Cr)", "starting_structure": "a calculated one from the Materials Project"}, "values": {"lines_allowed_by_symmetry": 15, "strongest_line_cm-1": null, "strongest_line_percent_of_area": null, "strongest_line_efficiency_1e-9_per_cm_per_sr": null, "total_efficiency_1e-9_per_cm_per_sr": null, "lines": [{"frequency_cm-1": 90, "symmetry": "Bg", "area_percent_of_strongest": null, "kinetic_energy_and_motion": "O 100%"}, {"frequency_cm-1": 120, "symmetry": "Ag", "area_percent_of_strongest": null, "kinetic_energy_and_motion": "O 67%, Cr 33%"}, {"frequency_cm-1": 134, "symmetry": "Bg", "area_percent_of_strongest": null, "kinetic_energy_and_motion": "O 63%, Cr 37%"}, {"frequency_cm-1": 159, "symmetry": "Ag", "area_percent_of_strongest": null, "kinetic_energy_and_motion": "O 60%, Cr 40%"}, {"frequency_cm-1": 216, "symmetry": "Bg", "area_percent_of_strongest": null, "kinetic_energy_and_motion": "O 96%"}, {"frequency_cm-1": 279, "symmetry": "Ag", "area_percent_of_strongest": null, "kinetic_energy_and_motion": "O 72%, Cr 28%"}, {"frequency_cm-1": 377, "symmetry": "Ag", "area_percent_of_strongest": null, "kinetic_energy_and_motion": "O 99%"}, {"frequency_cm-1": 395, "symmetry": "Ag", "area_percent_of_strongest": null, "kinetic_energy_and_motion": "O 78%, Cr 22%"}, {"frequency_cm-1": 401, "symmetry": "Bg", "area_percent_of_strongest": null, "kinetic_energy_and_motion": "O 95%"}, {"frequency_cm-1": 435, "symmetry": "Bg", "area_percent_of_strongest": null, "kinetic_energy_and_motion": "O 77%, Cr 23%"}, {"frequency_cm-1": 459, "symmetry": "Ag", "area_percent_of_strongest": null, "kinetic_energy_and_motion": "O 85%, Cr 15%"}, {"frequency_cm-1": 850, "symmetry": "Bg", "area_percent_of_strongest": null, "kinetic_energy_and_motion": "O 69%, Cr 31%; stretches Cr–O"}, {"frequency_cm-1": 879, "symmetry": "Ag", "area_percent_of_strongest": null, "kinetic_energy_and_motion": "O 80%, Cr 20%; stretches Cr–O"}, {"frequency_cm-1": 945, "symmetry": "Ag", "area_percent_of_strongest": null, "kinetic_energy_and_motion": "O 90%; stretches Cr–O"}, {"frequency_cm-1": 1031, "symmetry": "Ag", "area_percent_of_strongest": null, "kinetic_energy_and_motion": "O 69%, Cr 31%; stretches Cr–O"}], "optical_modes_by_where_symmetry_allows_them": {"Raman": "9Ag + 6Bg", "infrared": "7Au + 11Bu"}, "mean_electronic_permittivity_in_PBEsol": null}, "ground_state": {"method": "r²SCAN+U", "program": "dft", "energy_above_hull_meV_per_atom": 0, "magnetic_order": "antiferromagnetic"}, "notes_on_the_results": {"notes": ["By the unsettled areas, the line of largest area, at 945 cm⁻¹ and of symmetry Ag, has an efficiency of 21591 × 10⁻⁹ per cm and steradian, and 45% of the area of all the lines. Together, they have 48264 × 10⁻⁹ per cm and steradian.", "In the vibration at 945 cm⁻¹, with the largest move of an atom taken as 0.1 Å, the first-order changes of length include +0.02 to +0.12 Å for Cr–O (1.60 to 1.67 Å long, and changing most at 1.64) and −0.03 to 0.00 Å for Rb–O (2.95 to 3.22 Å long, and changing most at 3.03).", "For the three strongest lines by the unsettled areas, the sites with at least 15% of the kinetic energy are: O1 (68%) in the Ag line at 945 cm⁻¹; O3 (74%) and Cr2 (20%) in the Ag line at 879 cm⁻¹; O3 (37%), Cr2 (28%) and O2 (23%) in the Ag line at 279 cm⁻¹. An element's sites are numbered in the structure's order.", "With a least direct gap of only 0.98 eV in PBEsol, the Raman strengths are rough, and in our test a gap of 1.2 eV gave ZnO the wrong strongest line. They grow fast as a gap narrows, so any error in the gap shows in them, and a laser of 2.33 eV that is near the real gap, or above it, gives other strengths, by resonance.", "A separate calculation of its harmonic spectrum, by frozen waves, found no imaginary mode at its own wavevectors."]}, "run_times": {"this_property": ["r²SCAN+U finite-difference Γ-point phonons with their ground state (24 atoms, 48 k-points, spin-polarised): 8.1 min on 16 vCPUs (AMD EPYC).", "PBEsol single point, 2 runs (24 atoms, spin-polarised): 5 s (32 k-points) and 26 s (112 k-points) on 16 vCPUs (Intel Xeon).", "PBEsol DFPT Raman tensors and χ⁽²⁾ with their ground state (24 atoms, 45 k-points, 192-point k-mesh for the field's response in a reduced basis, spin-polarised): 80 min on 32 vCPUs (Intel Xeon).", "PBEsol single point with band energies, 2 runs (24 atoms, 112 k-points, spin-polarised): 51 s (bands at 66 k-points) and 59 s (bands at 193 k-points) on 16 vCPUs (Intel Xeon).", "Together these used 46 vCPU-hours."]}}